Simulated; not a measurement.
{"formula": "YAuS2", "space_group": "R-3m", "property": "point defect", "of": {"defect": "S vacancy"}, "method": {"name": "HSE06 supercell at one k-point, with the atoms held where r²SCAN+rVV10 left them after a search in PBEsol, and corrected for its size", "program": "VASP 6.6.1, with our DFT code for the band gap and the permittivities, and pydefect 0.10.1 for the correction", "known_error": "Seven anion vacancies' levels were 0.5 eV from measured ones on average."}, "notes": ["Charges from +2 to 0 were calculated, in a supercell of 48 atoms whose images lie 11.2 Å apart. There, at one mean-value k-point, away from Γ, VASP relaxed eight defect structures with PBEsol, and then, with r²SCAN+rVV10, the best at each charge that the defect held. A relaxation stops, often at its first step in the second functional, once it is predicted to gain under 4 meV more in the first or 8 meV in the second, and that gain is counted. One that runs out of steps may have up to 50 meV left. The size correction (after Kumagai and Oba) uses a static permittivity of 9.0 to 10.0 by axis.", "The remaining notes are on the crystal's structure and ground state.", "The gap in r²SCAN+rVV10 is typically 20 to 30% too narrow, by our tests.", "With spin–orbit coupling a gap in r²SCAN+rVV10 is usually too narrow, so it needn't be nearer the real one than the gap without."], "caution": "Some of these results are doubtful; see the notes after them.", "structure": {"cell": {"a": 4.06, "c": 22.081}, "sites": [["Y", "3a", 0, 0, 0], ["Au", "3b", 0, 0, 0.5], ["S", "6c", 0, 0, 0.3968]], "relaxed_in": "r²SCAN+rVV10", "starting_structure": "a calculated one from the Alexandria database"}, "values": {"host_band_gap_eV": 2.76, "stable_charges": null, "transition_levels": [{"charges": "+2/0", "above_valence_band_eV": 0.64, "below_conduction_band_eV": 2.12}]}, "ground_state": {"method": "r²SCAN+rVV10", "program": "our DFT code", "energy_above_hull_meV_per_atom": 78, "magnetic_order": "none"}, "notes_on_the_results": {"notes": ["VASP then ran HSE06 on three of the defect's structures and on the perfect cell, with the atoms held. Those are the states that were stable in r²SCAN or might become so, and the hybrid hasn't tested any other charge. The valence-band top is the perfect cell's highest level, moved by r²SCAN's step from its k-point to the true top, and the gap of 2.8 eV is HSE06's by our DFT code. These values leave out spin–orbit coupling, which narrows the ground state's gap by 0.18 eV.", "The study in r²SCAN has these doubts. A separate search, for the crystal's doping limits, found this defect lower, with a formation energy at the valence-band top of 4.84 eV at a charge of −1 and 6.85 eV at −2. So which charges are stable isn't settled, nor is any level or energy that this undercuts. The hybrid ran only on its structures, so a level beside a charge of −1 and −2 isn't settled here either.", "As the Fermi level rises through the gap, the defect's charge seems to go from +2 to 0. (+2/0) lies 0.64 eV above the valence-band top and 2.12 eV below the conduction-band bottom. It takes more than one electron at once (negative U), and there the charge +1 lies 1.19 eV higher. No negative state was found to be stable in the gap.", "Counting from the valence-band top, the study from r²SCAN+rVV10's energies, in the same gap, has (+2/0) at 0.50 eV.", "At a charge of +2, one Au atom nearby moves 2.7 Å away from the site, and then has 3 S at 2.37 to 2.68 Å and 2 Au at 2.83 Å. At a charge of 0, one Au atom nearby moves 1.9 Å, into the empty site, and then has 3 Y at 3.01 Å.", "No run was made at a negative charge, since the search stops where PBEsol shows no level of the defect's own for more electrons, so such a state isn't ruled out.", "At a charge of 0 it has in effect become Au on S's site beside a vacancy of Au. No barrier to that change was calculated, so a plain vacancy may persist, with other levels. Only the nearest neighbours are listed, so longer bonds may be left out.", "HSE06 often makes so wide a gap too narrow, by a few tenths of an eV or, in the widest, by over 2 eV, so levels may lie further from one edge or both than is given, and one just inside the true gap may be missed.", "The remaining notes are on the crystal's structure and ground state.", "Another structure of this formula, one built by analogy with a form of YCuS₂, in space group Pnma, lies 37 meV per atom below the crystal."]}, "run_times": {"this_property": ["Our DFT code, r²SCAN single point, 2 runs (4 atoms): 4 s (100 k-points) and 7 s (400 k-points) on 4 vCPUs (AMD EPYC).", "Our DFT code, r²SCAN single point with band energies, 4 runs (4 atoms): from 5 s (100 k-points, bands at 18 k-points) to 7 s (196 k-points, bands at 4 k-points) on 4 vCPUs, summing to 24 s.", "Our DFT code, HSE06 single point with band energies (4 atoms, 100 k-points, bands at 4 k-points): 24 s on 16 vCPUs (Intel Xeon).", "Our DFT code, r²SCAN DFPT Γ-point phonons, permittivity and Born charges with their ground state (4 atoms, 196 k-points, further k-points of its own for the field's response): 47 s on 4 vCPUs (Intel Xeon).", "pydefect, finite-size charge corrections, 9 runs: 2 to 3 s each on 4 vCPUs, summing to 20 s.", "Its runs, timed or not, include those on the perfect crystal, and the semilocal search for the defect's structures."]}}